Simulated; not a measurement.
{"formula": "Ta5RuPt4", "space_group": "P4/mmm", "property": "relaxed structure and formation energy", "method": {"name": "r²SCAN", "program": "dft", "known_error": "On alloys and other crystals with few anions or none in our tests, it missed measured formation enthalpies by 0.05 eV per atom and volumes by 1.5% on average. Its competing phases and elements may have used any of our builds. Put on one zero, their energies agreed within 0.13 meV per atom in nine of ten, but about one magnetic run in fifty ended in another state."}, "notes": ["A learned potential took the relaxation's first steps, and DFT finished it. No distortion of lower symmetry was looked for, except any that an order of spins or orbitals brings, so the crystal may be unstable against one.", "The values with spin–orbit coupling rest on a further run, with no atom moved. All the others leave it out.", "The hull is built from a list of measured and predicted phases of these elements, in the same method. Most of those were relaxed by a learned potential and then loosely by DFT, which in a few left the potential's cell as it was.", "In our tests the cohesive energies of 22 transition metals missed by 0.4 eV per atom on average, and a compound carries its elements' errors in proportion.", "The states at the Fermi level are averaged over about 0.1 eV.", "A label such as Ta1 counts that element's sites, in the structure's order.", "The formation energy is relative to bcc Ta, hcp Ru and fcc Pt.", "Our list of phases has no other structure of this formula, so none was compared."], "values": {"formation_energy_eV_per_atom": -0.587, "energy_above_hull_meV_per_atom": 51, "cohesive_energy_eV_per_atom": 7.47, "band_gap_eV": 0.0, "states_at_fermi_level_per_eV_per_atom": 0.66, "unenhanced_sommerfeld_coefficient_mJ_per_K2_per_mol_of_atoms": 1.57, "density_g_per_cm3": 18.46, "volume_Å3_per_atom": 16.07, "magnetic_order": "none", "formation_energy_with_spin_orbit_eV_per_atom": -0.585, "band_gap_with_spin_orbit_eV": 0.0, "states_at_fermi_level_with_spin_orbit_per_eV_per_atom": 0.68, "dimensions_of_bonding": 3, "is_polar": false, "nearest_neighbours_Å": {"Ta–Ru": 2.74, "Pt–Pt": 2.83, "Ta–Ta": 2.83}, "neighbours": {"Ta1": "4 Ta at 2.83 Å and 8 Pt at 2.86 Å [cuboctahedron]", "Ta2": "4 Ta at 2.83 Å and 8 Pt (4 at 2.84 and 4 at 2.85 Å) [cuboctahedron]", "Ta3": "4 Ru at 2.74 Å, 4 Ta at 2.83 Å and 4 Pt at 2.89 Å [cuboctahedron]", "Ru": "8 Ta at 2.74 Å and 4 Ru at 2.83 Å [cuboctahedron]", "Pt1": "4 Pt at 2.83 Å and 8 Ta (4 at 2.85 and 4 at 2.86 Å) [cuboctahedron]", "Pt2": "4 Pt at 2.83 Å and 8 Ta (4 at 2.84 and 4 at 2.89 Å) [cuboctahedron]"}, "shortest_distances_of_other_pairs_Å": {"Ru–Pt": 3.96}, "lowest_mixture_of_other_formulas": [{"formula": "TaPt", "space_group": "P4/mmm", "share_of_atoms": 0.8, "formation_energy_eV_per_atom": -0.69, "structure_is_by_analogy": true}, {"formula": "TaRu", "space_group": "P2/m", "share_of_atoms": 0.2, "formation_energy_eV_per_atom": -0.429, "structure_is_from": "our own calculations"}], "energy_above_that_mixture_meV_per_atom": 51}, "structure": {"cell": {"a": 2.825, "c": 20.13}, "sites": [["Ta", "1a", 0, 0, 0], ["Ta", "2g", 0, 0, 0.2027], ["Ta", "2g", 0, 0, 0.4067], ["Ru", "1d", 0.5, 0.5, 0.5], ["Pt", "2h", 0.5, 0.5, 0.1014], ["Pt", "2h", 0.5, 0.5, 0.3031]], "relaxed_in": "r²SCAN", "before_relaxation": {"source": "a calculated one from the Alexandria database", "space_group": "P4/mmm", "cell": {"a": 2.843, "c": 20.256}, "sites": [["Ta", "1a", 0, 0, 0], ["Ta", "2g", 0, 0, 0.2026], ["Ta", "2g", 0, 0, 0.4063], ["Ru", "1d", 0.5, 0.5, 0.5], ["Pt", "2h", 0.5, 0.5, 0.1011], ["Pt", "2h", 0.5, 0.5, 0.3023]]}}, "notes_on_the_results": {"notes": ["No lower state came from starting with parallel or opposed spins. The first, coarse run had moments, which died in the relaxation."]}, "run_times": {"relaxation_and_ground_state": ["The learned potential PET-MAD, first guess at the structure, which DFT may not use (10 atoms): 12 s on 4 vCPUs (AMD EPYC).", "r²SCAN single point, 9 runs: from 10 s (10 atoms, 196 k-points, light settings) to 31 s (20 atoms, 98 k-points, spin-polarised, light settings) on 4 vCPUs (AMD EPYC), summing to 2.5 min.", "r²SCAN single point, 3 runs (20 atoms, spin-polarised, light settings): from 15 s (121 k-points) to 21 s (162 k-points) on 16 vCPUs (AMD EPYC), summing to 52 s.", "r²SCAN relaxation, 3 runs (10 atoms, 5 steps): from 14 s (676 k-points) to 21 s (242 k-points, spin-polarised) on 16 vCPUs (AMD EPYC), summing to 51 s.", "r²SCAN single point with band energies (10 atoms, 288 k-points, bands at 155 k-points): 13 s on 16 vCPUs (AMD EPYC).", "r²SCAN single point with density of states (10 atoms, 100 k-points, 800-point k-mesh for the density of states): 24 s on 4 vCPUs (AMD EPYC).", "r²SCAN+SOC single point with density of states (10 atoms, 100 k-points, 800-point k-mesh for the density of states): 21 s on 16 vCPUs (AMD EPYC).", "Together these used 49 vCPU-minutes."]}}